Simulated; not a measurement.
{"property": "capture of carriers at a defect's level", "host": "α-Al₂O₃", "formula": "Al2O3", "space_group": "R-3c", "defect": "Si on a site of Al next to Si on a site of Al", "symbol": "Si_Al–Si_Al", "level": "(0/-1)", "method": "Every value is calculated by DFT, and not measured, in our plane-wave PAW DFT code. Each is under its method's name: the screened hybrid HSE06; DD-r²SCAN, which is r²SCAN with a share of 1/ε∞ = 0.322 of unscreened exact exchange; the middle-range hybrid HISS; or plain r²SCAN, whose gap is too narrow. The cell has 190 sites, on r²SCAN's lattice, with one mean-value k-point and smooth cutoffs centred on 510 eV (HSE06 and HISS) and 540 eV (DD-r²SCAN and r²SCAN). Each charge's start came from a search of many sites, shapes and spins in r²SCAN and HSE06, on an earlier build. HSE06 relaxed those starts. To find two states that a downhill path joins, one charge's structure is then given the other charge and relaxed. Each method relaxed both states at those spins, and followed each along the line through the minima, with closed shells kept unpolarised. Lower electronic states were searched for at both minima's structures, and not at the other points. The points take a looser SCF tolerance than the default, which moved a test's energy by under 0.2 meV. Where the carrier leaves its orbital on the defect, the difference of the two curves is extended as a straight line. Levels have Kumagai and Oba's correction (Phys. Rev. B 89, 195205), and count from that method's own band edges. The ions beyond the cell are added, as a second vibration that a point charge displaces, to the relaxation energies, Huang–Rhys factors, light, barriers and cross-sections. Cross-sections follow Alkauskas, Yan and Van de Walle (Phys. Rev. B 90, 075202), on each method's anharmonic curves. All take HSE06's electron–phonon coupling with the bands within 26 meV of the edge, uncorrected for the cell's charge, and a point charge's Sommerfeld factor at HSE06's harmonic mean mass. That analysis is by our own code. There is no spin–orbit coupling, dispersion term, vibrational entropy or narrowing of the gap by vibrations.", "lab_check": {"result": "This kind missed most of the marks that were set before it was compared with measurements. Only its levels passed. The figures are HSE06's, mostly for Si, Ge and GaN, and no gate oxide or silicon nitride was checked.", "levels": "Passed in HSE06 and DD-r²SCAN, and missed in the other two. 55 of 57 were found, and missed by 0.13 eV on average (10% of the gap), and by up to 0.67. DD-r²SCAN's missed by 0.13, HISS's by 0.18 and r²SCAN's by 0.28. Differences within a host missed by 0.14 eV, which is 90% of their mean size, though those over 0.2 eV had the right sign in 93% of pairs. The only three in oxides (Ga₂O₃ and ZnO) were all about 0.4 eV too shallow (34 to 71% of their depth). HSE06's gaps of GaN and AlN are 8% too narrow, and the other hybrids' 5 to 16% too wide. Oxides' gaps may be further off.", "relaxation_energies": "Missed. 20 were too large by 0.17 eV on average (53% of the measured mean), as an offset and not a factor, and the other hybrids' were larger still. In GaN about 0.07 eV of that comes from how the measured ones are defined. Changes within a host were good to 28%, and those over 0.1 eV had the right sign in 96% of pairs. Ten phonon energies were 37% too low, largely as they leave out the ions beyond the cell.", "light": "Missed. All 16 energies were too low, by 0.45 eV on average (17%; DD-r²SCAN's missed by 12% and HISS's by 11%) and by up to 1.3 in ZnO, though changes over 0.2 eV within a host all had the right sign. Ten widths in GaN were within 11% on average, but their order was unreliable.", "cross_sections": "Missed badly. 30 of 44 got a value. The 16 that release under three times their relaxation energy were off by a median factor of 10, and by up to 10⁵. The other 14 were off by a median factor of about 6,000, and by up to 10¹⁰ or more, nearly all too low, as were all 7 at attractive centres.", "barriers": "Missed. The cross-sections' own had a value for only 11, which missed by 0.02 eV on average, or as much as their size. Of the 16 classical barriers on the curves, 8 were under 0.1 eV, and the rest were 0.12 to 2.3 eV. So a high barrier or a small cross-section here doesn't show that the real capture is slow."}, "known_error": "A random sample, of 69 levels of 25 defects, was repeated in HSE06 in a cell about twice as large, at one k-point. In gaps over 2 eV the levels moved by 0.3% of the gap on average, the relaxation energies by 1.5% of their mean and the barriers by 5% of theirs. In narrower gaps those were 1.3%, 7% and 27%, the last mostly in a few cases. Cross-sections typically moved under twofold, but at worst by over 10⁵ (in Ge). By the later, fuller set of those repeats, about one in nine distances between the minima, and one in seven Huang–Rhys factors, moved by 10% or more. Searching 26 crossings in all coordinates changed their barriers by about 20% of their mean, and lowered 5 by over 0.1 eV. In a small cell, VASP's HSE06 repeated 172 sums of the two relaxation energies to 0.3% of their mean in the wider gaps, and to 0.5% in the narrower. In one more it ended in another electronic state, and was 55% higher. A barrier that rests on an extended curve is rough. Searching 61 defects again, with three times the random moves, found a lower state at 7 of their 183 stable charges (4%).", "definitions": "Q is the mass-weighted distance along the straight line from the higher charge's minimum (x = 0) to the lower's (x = 1). A charge's relaxation energy is its energy at the other's structure above its own minimum. Its phonon energy is from the cell's curvature along Q about that minimum, and its Huang–Rhys factor counts the phonons in its relaxation. A barrier on the curves is the least classical energy at which the two states meet, with the carrier at its band's edge. Tunnelling or a crossing off the line can make a real activation energy far lower, and a repulsive centre's field adds to it. Marcus's is (released − λ)²/4λ, for the mean relaxation energy λ, where the two are within twofold. A capture is inverted if it releases more than the final charge's relaxation energy. Light's energies are vertical ones, between the level and that band's edge. They're given where they lie in the gap and both charges keep the carrier on the defect, and don't show that it glows. A width is at half height, for a Gaussian. It takes one vibration along the line for all those in the cell, and so is narrower than they would give wherever soft and stiff ones both take part. A cross-section is for direct capture by many phonons alone, into one final structure, and is the coefficient over √(3kT/m), with the density-of-states mass. It leaves out capture through excited or hydrogen-like states, other vibrations, Auger capture and light, so a real one can be far larger. The carrier is taken to be in its band, though many oxides trap holes by themselves. A host's atom between the sites, with an empty site beside it, has sometimes just swung aside by about 1 Å, with its bonds whole. A small v is a vacancy.", "notes_with_values_in_HSE06_unless_they_name_another_method": ["Some of these results are doubtful; see the notes after them."], "band_gap_eV": {"HSE06": 8.11, "DD-r²SCAN": 10.15, "HISS": 9.45, "r²SCAN": 7.15}, "level_above_valence_band_eV": {"HSE06": 6.32, "DD-r²SCAN": 7.42, "HISS": 7.09, "r²SCAN": 5.48}, "distance_between_the_minima_u½Å": {"HSE06": 3.02, "DD-r²SCAN": 2.84, "HISS": 2.88, "r²SCAN": 3.04}, "longest_move_of_an_atom_Å": {"HSE06": 0.32, "DD-r²SCAN": 0.28, "HISS": 0.29, "r²SCAN": 0.32}, "part_of_each_relaxation_energy_from_ions_beyond_the_cell_eV": 0.39, "states": [{"charge": 0, "net_spin_μB": 0, "structure_in_HSE06": "One Si lies 0.66 Å from a 6-fold site of Al, with 3 O at 1.66 Å and 1 Si at 2.13 Å. One Si lies between the sites, with 3 O at 1.64 Å and 1 Si at 2.13 Å. A 6-fold site of Al is empty, 3.31 Å from the Si and 1.18 Å from the Si. Those two atoms are 2.13 Å apart.", "relaxation_energy_eV": {"HSE06": 2.32, "DD-r²SCAN": 2.48, "HISS": 2.49, "r²SCAN": 2.3}, "phonon_energy_meV": {"HSE06": 43, "DD-r²SCAN": 47, "HISS": 47, "r²SCAN": 43}, "Huang_Rhys_factor": {"HSE06": 49.0, "DD-r²SCAN": 48.0, "HISS": 49.0, "r²SCAN": 48.0}}, {"charge": -1, "net_spin_μB": 1, "structure_in_HSE06": "A 6-fold site of Al is empty, 3.63 Å from the Si and 1.48 Å from the Si.", "relaxation_is_a_rough_one_from_an_extended_curve_in": "HSE06, DD-r²SCAN, HISS and r²SCAN", "relaxation_energy_eV": {"HSE06": 2.68, "DD-r²SCAN": 2.96, "HISS": 3.01, "r²SCAN": 2.57}, "phonon_energy_meV": {"HSE06": 49, "DD-r²SCAN": 53, "HISS": 52, "r²SCAN": 48}, "Huang_Rhys_factor": {"HSE06": 51.0, "DD-r²SCAN": 52.0, "HISS": 54.0, "r²SCAN": 49.0}}], "electron_capture": {"reaction": "Si_Al–Si_Al(0) + e⁻ → Si_Al–Si_Al(-1)", "centre": "neutral", "energy_released_eV": {"HSE06": 1.8, "DD-r²SCAN": 2.73, "HISS": 2.36, "r²SCAN": 1.67}, "barrier_rests_on_an_extended_curve_in": "HSE06, DD-r²SCAN, HISS and r²SCAN", "barrier_on_the_curves_eV": {"HSE06": 0.08, "DD-r²SCAN": 0.0, "HISS": 0.03, "r²SCAN": 0.09}, "Marcus's_barrier_eV": {"HSE06": 0.05, "DD-r²SCAN": 0.0, "HISS": 0.01, "r²SCAN": 0.06}, "absorbed_light_that_frees_the_carrier_eV": {"HSE06": 4.12, "DD-r²SCAN": 5.2, "HISS": 4.85, "r²SCAN": 3.97}, "direct_multiphonon_cross_section_at_300_K_cm²": {"HSE06": 7.5e-15, "DD-r²SCAN": 6.9e-14, "HISS": 2.7e-14, "r²SCAN": 5.3e-15}, "its_range_among_the_hybrids_in_decades": 1.0, "in_HSE06": {"coupling_eV_per_u½Å": 0.12, "coupling_taken_at": "Si_Al–Si_Al(-1)", "Sommerfeld_factor_at_300_K": 1.0, "coefficient_at_300_K_cm³_per_s": 1.4e-07, "cross_section_cm²": {"150 K": 6e-15, "450 K": 9.2e-15}, "its_activation_energy_near_300_K_eV": 0.01}}, "hole_capture": {"reaction": "Si_Al–Si_Al(-1) + h⁺ → Si_Al–Si_Al(0)", "centre": "attractive", "energy_released_eV": {"HSE06": 6.32, "DD-r²SCAN": 7.42, "HISS": 7.09, "r²SCAN": 5.48}, "barrier_on_the_curves_eV": {"HSE06": "not found, as too few points count", "DD-r²SCAN": "over 2.5", "HISS": "over 2.5"}, "Marcus's_barrier_eV": {"HSE06": 1.46, "DD-r²SCAN": 2.03, "HISS": 1.71, "r²SCAN": 0.96}, "emitted_light_eV": {"HSE06": 3.99, "DD-r²SCAN": 4.95, "HISS": 4.6, "r²SCAN": 3.18}, "its_width_at_0_K_eV": {"HSE06": 0.77, "DD-r²SCAN": 0.82, "HISS": 0.82, "r²SCAN": 0.76}, "doubts_on_the_cross_section": "An attractive centre often captures much faster through its hydrogen-like states.", "direct_multiphonon_cross_section_at_300_K_cm²": {"DD-r²SCAN": "under 1e-24", "HISS": "under 1e-24", "r²SCAN": "under 1e-24"}, "in_HSE06": {"coupling_eV_per_u½Å": 0.018, "coupling_taken_at": "Si_Al–Si_Al(-1)", "Sommerfeld_factor_at_300_K": 15.0}}, "agreement_between_methods": {"the_level_lies": {"in the gap's upper half": "HSE06, DD-r²SCAN, HISS and r²SCAN"}, "the_lower_barrier_on_the_curves_is": {"the electron's": "DD-r²SCAN, HISS and r²SCAN"}, "the_electron's_capture_is": {"not inverted": "HSE06, DD-r²SCAN, HISS and r²SCAN"}, "the_hole's_capture_is": {"inverted": "HSE06, DD-r²SCAN, HISS and r²SCAN"}, "range_of_λ_among_the_hybrids_as_percent_of_its_mean": 9}, "atoms_in_HSE06": {"orbital_that_takes_the_carrier": "By Löwdin's projections at x = 0.5 and one k-point, which can make like atoms differ, it has 51% on Si1 (mostly p), 7% on O4 (mostly p), 7% on O5 (mostly p), 7% on O6 (mostly p) and 5% on Al4 (mostly p), and 3% on the half of the atoms that is furthest from the defect.", "bonds_and_near_distances_that_change_most_Å_from_0_to_-1": ["Al1–O5 2.194 → 2.025", "Al2–O4 2.194 → 2.025", "O6–Al3 2.194 → 2.025", "Si1–O5 1.662 → 1.788", "O4–Si1 1.662 → 1.788", "O6–Si1 1.662 → 1.788"], "columns": "atom | place at x = 0, in Å from the defect's middle | move to x = 1, in Å | moments at x = 0 and 1, in μB", "nearest_atoms": ["Si1 | 0.00 0.00 1.81 | 0.00 0.00 0.32 | 0.00 0.42", "Si2 | 0.00 0.00 -0.31 | 0.00 0.00 0.29 | 0.00 0.01", "O1 | -1.64 -0.09 -0.39 | 0.03 0.01 0.07 | 0.00 0.00", "O2 | 0.74 1.46 -0.39 | -0.01 -0.04 0.07 | 0.00 0.00", "O3 | 0.90 -1.37 -0.39 | -0.03 0.02 0.07 | 0.00 0.00", "O4 | -0.88 -1.36 2.17 | -0.10 -0.13 -0.07 | 0.00 0.07", "O5 | -0.74 1.45 2.17 | -0.06 0.15 -0.07 | 0.00 0.07", "O6 | 1.62 -0.09 2.17 | 0.16 -0.02 -0.07 | 0.00 0.07", "O7 | 1.80 0.16 -2.39 | 0.01 0.00 -0.02 | 0.00 0.00", "O8 | -0.76 -1.64 -2.39 | -0.01 -0.01 -0.02 | 0.00 0.00", "O9 | -1.04 1.48 -2.39 | -0.01 0.01 -0.02 | 0.00 0.00", "O10 | 0.92 1.39 4.20 | 0.04 0.05 0.00 | 0.00 0.06", "O11 | 0.74 -1.49 4.20 | 0.03 -0.06 0.00 | 0.00 0.06", "Al1 | 0.02 2.83 0.64 | -0.03 -0.02 0.04 | 0.00 0.00", "Al2 | -2.46 -1.40 0.64 | 0.03 -0.01 0.04 | 0.00 0.00", "Al3 | 2.44 -1.43 0.64 | 0.00 0.03 0.04 | 0.00 0.00", "Al4 | 0.00 0.00 5.09 | 0.00 0.00 -0.11 | 0.00 0.07"]}, "curves_in_HSE06": {"columns": "x | Q in u½Å | the cell's energy in eV above its own minimum, of Si_Al–Si_Al(0) | of Si_Al–Si_Al(-1). Brackets mark a point that the curve leaves out, as one charge's electrons are changing their state there or before it, and a dash one that wasn't obtained.", "points": ["-1.13 | -3.41 | 2.606 | –", "-0.83 | -2.51 | 1.404 | (3.048)", "-0.55 | -1.65 | 0.602 | (2.396)", "-0.27 | -0.80 | 0.142 | (2.072)", "0.00 | 0.00 | 0.000 | (1.947)", "0.25 | 0.75 | 0.125 | 1.384", "0.50 | 1.51 | 0.496 | 0.649", "0.75 | 2.26 | 1.102 | 0.164", "1.00 | 3.02 | 1.929 | 0.000", "1.23 | 3.72 | 2.875 | 0.136", "1.49 | 4.49 | 4.086 | 0.590", "1.76 | 5.31 | 5.522 | 1.385", "2.05 | 6.20 | (7.246) | 2.585"]}, "host_crystal": {"primitive_cell_Å": ["-4.7596 0.0000 0.0000", "2.3798 -4.1219 0.0000", "-2.3798 1.3740 4.3321"], "supercell_matrix": [[-2, -3, -1], [0, 2, -1], [3, 0, -1]], "nearest_image_Å": 12.7, "means_over_directions_in_r²SCAN": {"optical_permittivity": 3.1, "static_permittivity": 10.1, "mean_longitudinal_optical_phonon_meV": 108}, "masses_of_one_band_and_valley_in_HSE06": {"electron": {"density_of_states": 0.38, "harmonic_mean": 0.38}, "hole": {"density_of_states": 2.1, "harmonic_mean": 0.9}}}, "notes_on_the_results": {"notes_with_values_in_HSE06_unless_they_name_another_method": ["This Si_Al–Si_Al(0) lies 0.23 eV above the lowest that was found at that charge, and so is metastable. The level between the two charges' lowest states is at 6.55 eV from the valence band's edge.", "In Si_Al–Si_Al(0), Si has left its site.", "Si_Al–Si_Al(0) is never the lowest charge (a negative U), by at least 0.02 eV: +2 and -2 are equal at 6.41 eV from the valence band's edge.", "In Si_Al–Si_Al(-1), Si has left its site.", "Si_Al–Si_Al(-1) is never the lowest charge (a negative U), by at least 0.16 eV: +2 and -2 are equal at 6.41 eV from the valence band's edge."]}, "run_times": ["HSE06 relaxation and search for lower electronic states in our DFT code, 4 runs (190 atoms): 18 to 44 s each on one H100.", "HSE06 in our DFT code: both charges' relaxations, the points of both curves, and the searches for lower electronic states (190 atoms): 144 s on one H100.", "HSE06 relaxation of the perfect supercell, and band edges in the primitive cell, in our DFT code (190 atoms): 22 s on one H200.", "HSE06 electron–phonon couplings with the band edges in our DFT code (190 atoms): 107 s on one H100.", "DD-r²SCAN in our DFT code: both charges' relaxations, the points of both curves, and the searches for lower electronic states (190 atoms): 231 s on one H100.", "DD-r²SCAN relaxation of the perfect supercell, and band edges in the primitive cell, in our DFT code (190 atoms): 14 s on one H200.", "HISS in our DFT code: both charges' relaxations, the points of both curves, and the searches for lower electronic states (190 atoms): 173 s on one H100.", "HISS relaxation of the perfect supercell, and band edges in the primitive cell, in our DFT code (190 atoms): 28 s on one H200.", "r²SCAN in our DFT code: both charges' relaxations, the points of both curves, and the searches for lower electronic states (190 atoms): 571 s on 32 vCPUs (Intel Xeon 6975P-C).", "r²SCAN relaxation of the perfect supercell, and band edges in the primitive cell, in our DFT code (190 atoms): 12 s on 32 vCPUs (AMD EPYC)."]}